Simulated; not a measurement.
{"material": "ZrO2 with Si on 6.25% of the cation sites, as a (111) film at -2% biaxial strain", "wanted": "its permittivity, stiffness and piezoelectric constants", "series": ["Fluorite oxides with 2 Si on cation sites, in a cell of 32 formula units, as a (111) film at -2% strain: the host changes", "ZrO2 with 2 Si on cation sites, in a cell of 32 formula units, as a (111) film: the strain changes", "ZrO2 with 2 X on cation sites, in a cell of 32 formula units, as a (111) film at -2% strain: the element X changes", "ZrO2 with n Si on cation sites, in a cell of 32 formula units, as a (111) film at -2% strain: the number n changes"], "method": "Plane-wave PAW DFT in our DFT code, at 0 K, in a neutral periodic cell of 32 formula units, Zr30Si2O64, with a smooth cutoff centred at 570 eV (510 in HSE06). Structures were searched with the learned potential PET-MAD, and relaxed on the forces of r²SCAN+rVV10. The cations are in one fixed quasi-random arrangement. The search for the tetragonal phase leans against forms in which Hf and Zr lose their eighth bond, so such a form can lie lower. The film is a bulk cell with no surfaces, whose plane is held at this strain from the same composition's stress-free polar phase (positive is tensile). It can stretch and shear out of that plane. The other phases are clamped to that plane, each in the lowest of the orientations that fit it best. One that wasn't found may last in an orientation that fits less well. Values in r²SCAN, PBEsol and LDA are each relaxed again in that functional, on its own lattice. Gaps are between the last filled and the first empty level on four k-points that include Γ, after a search for lower electronic states, and HSE06's are on the r²SCAN+rVV10 structures. Optical permittivities and Born charges are by perturbation theory, on k-points that our DFT code refines. The ions' harmonic response, the stiffness and the Berry phases are by finite differences on the k-point (¼, ¼, ¼).", "definitions": "Permittivities are relative and at fixed strain, stiffnesses are at fixed field, and piezoelectric constants are the proper ones. All are those of one domain, with no part from moving walls, hopping defects or a change of phase. Axes 1, 2 and 3 are x, y and z, which lie along or near each cell's a, b and c. In the polar phase a is the long axis, and c points along the polarisation as counted from the fluorite structure. The tetragonal phase has a cell like the fluorite's, and its fourfold axis is that of its largest shift, which is usually a. d33f is along the normal of the film, with the plane across it clamped. A mean is a third of the trace. Stiffnesses are the slopes of the stress in the strained state, and C13 is that of σ3. The effective polar frequency is that at which one vibration with all the Born charges' strength would give the ions' part of the permittivity. The shifts are means along axis 3, for a field or a strain along it, and linearity is tested only there. Coordinations are Hoppe's effective ones.", "known_errors": ["Mean errors of r²SCAN+rVV10 against measurements at room temperature, with marks that were set beforehand: monoclinic and polar fluorites' static permittivity, 17% on 4 values (mark 25%); bulk yttria-stabilised zirconia's static permittivity, 21% on 4 values (mark 20%) and 44% on 1 change with doping, which misses; doped tetragonal and cubic films' static permittivity, 41% on 6 values (mark 25%), which misses; yttria-stabilised zirconia's optical permittivity, 9% on 1 value (mark 10%).", "For HfO2 and its alloys alone, the sizes were off by these amounts: static permittivity −31 to +145% (8 values).", "For ZrO2 and its alloys alone, the sizes were off by these amounts: static permittivity −11 to +27% (6 values); optical permittivity +9% (1 value).", "Laboratories differ by up to about half on these permittivities. Stiffnesses, piezoelectric constants, strained films and uncompensated vacancies weren't checked against measurements.", "Against denser k-meshes, in one or two doped cells, the semilocal permittivities, stiffnesses and e33 moved by 0.2% at most, and the shears' e by under 2%, but the one k-point splits tetragonal HfO2's two equal principal values by up to 6%.", "In 16 polar cells VASP, along our DFT code's patterns of shifts, differed on average by 2.9% in the ions' part of ε33, 3.7% in e33 and 0.6% in C33.", "In 3 doped hafnias, the standard deviation between two or three quasi-random arrangements was 0 to 2% in the monoclinic phase's mean static permittivity, 1 to 5% in the polar one's, 18 to 39% in the tetragonal one's and 7 to 43% in e33.", "In 5 doped zirconias, the standard deviation between two or three quasi-random arrangements was 0 to 1% in the monoclinic phase's mean static permittivity, 1 to 10% in the polar one's, 2 to 7% in the tetragonal one's and 3 to 32% in e33."], "doubts": ["Some of these results are doubtful; see the notes after them."], "phases": {"polar orthorhombic (Pca2₁)": {"mean_static_permittivity": {"r²SCAN+rVV10": 31.6, "r²SCAN": 31.5}, "static_permittivity_normal_to_the_film": {"r²SCAN+rVV10": 33.6, "r²SCAN": 33.6}, "static_permittivity_11_22_33": {"r²SCAN+rVV10": [19.3, 30.2, 45.5], "r²SCAN": [19.5, 31.5, 43.3]}, "mean_optical_permittivity": {"r²SCAN+rVV10": 4.92, "r²SCAN": 4.89}, "e33_C_per_m2": {"r²SCAN+rVV10": -2.5, "r²SCAN": -1.96}, "e31_C_per_m2": {"r²SCAN+rVV10": -0.58, "r²SCAN": -0.98}, "e32_C_per_m2": {"r²SCAN+rVV10": -2.31, "r²SCAN": -1.99}, "e15_C_per_m2": {"r²SCAN+rVV10": -0.07, "r²SCAN": -0.12}, "e24_C_per_m2": {"r²SCAN+rVV10": 1.28, "r²SCAN": 1.22}, "d33f_pm_per_V": {"r²SCAN+rVV10": -12.99, "r²SCAN": -14.07}, "C11_C22_C33_GPa": {"r²SCAN+rVV10": [318, 373, 380], "r²SCAN": [301, 376, 386]}, "C23_C13_C12_GPa": {"r²SCAN+rVV10": [128, 114, 129], "r²SCAN": [136, 105, 123]}, "C44_C55_C66_GPa": {"r²SCAN+rVV10": [68, 31, 82], "r²SCAN": [68, 24, 76]}, "gap_eV": {"r²SCAN+rVV10": 4.37, "r²SCAN": 4.39, "HSE06": 5.51}, "lattice_constants_A": {"r²SCAN+rVV10": [5.264, 5.016, 5.038], "r²SCAN": [5.288, 5.028, 5.054]}, "no_value": {"PBEsol": "It relaxed to a structure nearer to the tetragonal phase. It ended 0.27 Å rms from the pure tetragonal phase, with 0 atoms over 0.7 Å from its sites, and 10% of the way to the antipolar phase.", "LDA": "It relaxed to a structure nearer to the tetragonal phase. It ended 0.23 Å rms from the pure tetragonal phase, with 0 atoms over 0.7 Å from its sites, and 7% of the way to the monoclinic phase."}, "what_explains_them_in_r²SCAN+rVV10": {"angles_deg": [88.3, 88.4, 88.5], "volume_per_cation_site_A3": 33.22, "density_g_per_cm3": 5.962, "by_element": {"Si": {"coordination": 4.9, "bond_A": 1.734, "bader_charge_e": 3.31, "mean_born_charge_e": 4.23, "shift_against_O_pm_per_MV_per_cm": 1.53, "shift_against_O_pm_per_percent_of_strain": 1.79}, "Zr": {"coordination": 6.4, "bond_A": 2.119, "bader_charge_e": 2.69, "mean_born_charge_e": 5.35, "shift_against_O_pm_per_MV_per_cm": 11.52, "shift_against_O_pm_per_percent_of_strain": -1.81}, "O": {"coordination": 3.0, "bond_A": 2.074, "bader_charge_e": -1.36, "mean_born_charge_e": -2.64}}, "mean_stress_in_the_plane_GPa": -7.1, "anions'_mean_polar_shift_A": 0.209, "effective_polar_frequency_per_cm": 267, "ions'_part_of_the_permittivity_33": {"linear": 40.5, "between fields of ±1 MV/cm": 230.8}, "with_the_ions_clamped": {"e33_C_per_m2": 0.53, "C33_GPa": 473}, "ions'_part_of_e33_C_per_m2": {"linear": -3.03, "between strains of ±0.5%": -3.04}}}, "tetragonal (P4₂/nmc)": {"orientation": "It has its fourfold axis at about 55° to the film's normal.", "mean_static_permittivity": {"r²SCAN+rVV10": 75.9, "PBEsol": 215.7, "LDA": 41.0}, "static_permittivity_normal_to_the_film": {"r²SCAN+rVV10": 112.3, "PBEsol": 362.2, "LDA": 50.5}, "static_permittivity's_principal_values": {"r²SCAN+rVV10": [19.5, 37.3, 170.9], "PBEsol": [20.8, 40.2, 585.9], "LDA": [20.7, 35.6, 66.7]}, "mean_optical_permittivity": {"r²SCAN+rVV10": 4.96, "r²SCAN": 4.93, "PBEsol": 5.41, "LDA": 5.41}, "gap_eV": {"r²SCAN+rVV10": 4.57, "r²SCAN": 4.59, "PBEsol": 4.05, "LDA": 4.05, "HSE06": 5.7}, "lattice_constants_A": {"r²SCAN+rVV10": [5.24, 5.051, 5.052], "r²SCAN": [5.266, 5.062, 5.064], "PBEsol": [5.224, 5.042, 5.042], "LDA": [5.158, 5.003, 5.004]}, "share_of_Hf_and_Zr_with_eight_bonds_of_those_that_vacancies_allow": {"r²SCAN+rVV10": 0.8, "r²SCAN": 0.73, "PBEsol": 0.8, "LDA": 0.8}, "no_value": {"r²SCAN": "It has a vibration that is unstable or too flat to judge, so nothing is given in which the ions move."}, "what_explains_them_in_r²SCAN+rVV10": {"angles_deg": [87.8, 88.5, 88.4], "volume_per_cation_site_A3": 33.39, "density_g_per_cm3": 5.933, "by_element": {"Si": {"coordination": 4.0, "bond_A": 1.671, "bader_charge_e": 3.31, "mean_born_charge_e": 3.91, "shift_against_O_pm_per_MV_per_cm": 2.84}, "Zr": {"coordination": 6.4, "bond_A": 2.136, "bader_charge_e": 2.69, "mean_born_charge_e": 5.38, "shift_against_O_pm_per_MV_per_cm": 2.6}, "O": {"coordination": 3.0, "bond_A": 2.076, "bader_charge_e": -1.37, "mean_born_charge_e": -2.64}}, "mean_stress_in_the_plane_GPa": -1.3, "anions'_mean_tetragonal_shift_along_a_b_c_A": [0.31, 0.0, 0.08], "effective_polar_frequency_per_cm": 163, "ions'_part_of_the_permittivity_33": {"linear": 70.2, "between fields of ±1 MV/cm": 62.2}}}, "monoclinic (P2₁/c)": {"orientation": "It has its long axis (when stress-free) at about 55° to the film's normal, its twofold axis at about 55° to the film's normal and the normal within its acute angle.", "mean_static_permittivity": {"r²SCAN+rVV10": 22.2, "r²SCAN": 22.0, "PBEsol": 23.4}, "static_permittivity_normal_to_the_film": {"r²SCAN+rVV10": 20.1, "r²SCAN": 20.2, "PBEsol": 20.8}, "static_permittivity's_principal_values": {"r²SCAN+rVV10": [16.7, 21.5, 28.5], "r²SCAN": [16.7, 21.6, 27.6], "PBEsol": [17.6, 22.6, 30.0]}, "mean_optical_permittivity": {"r²SCAN+rVV10": 4.77, "r²SCAN": 4.74, "PBEsol": 5.21}, "gap_eV": {"r²SCAN+rVV10": 4.6, "r²SCAN": 4.58, "PBEsol": 4.08, "HSE06": 5.73}, "lattice_constants_A": {"r²SCAN+rVV10": [5.033, 5.374, 5.193], "r²SCAN": [5.045, 5.397, 5.213], "PBEsol": [5.036, 5.349, 5.162]}, "no_value": {"LDA": "It relaxed to a structure nearer to the tetragonal phase. It ended 0.22 Å rms from the pure tetragonal phase, with 0 atoms over 0.7 Å from its sites, and 14% of the way to the antipolar phase."}, "what_explains_them_in_r²SCAN+rVV10": {"angles_deg": [83.0, 89.3, 87.1], "volume_per_cation_site_A3": 34.81, "density_g_per_cm3": 5.69, "by_element": {"Si": {"coordination": 4.0, "bond_A": 1.667, "bader_charge_e": 3.29, "mean_born_charge_e": 3.92, "shift_against_O_pm_per_MV_per_cm": 0.3}, "Zr": {"coordination": 6.2, "bond_A": 2.12, "bader_charge_e": 2.69, "mean_born_charge_e": 5.31, "shift_against_O_pm_per_MV_per_cm": 0.96}, "O": {"coordination": 2.9, "bond_A": 2.068, "bader_charge_e": -1.36, "mean_born_charge_e": -2.61}}, "mean_stress_in_the_plane_GPa": -1.5, "effective_polar_frequency_per_cm": 322, "ions'_part_of_the_permittivity_33": {"linear": 22.5, "between fields of ±1 MV/cm": 22.5}}}}, "changes": {"from": "ZrO2 with Si on 6.25% of the cation sites, as a (111) film at 0% biaxial strain", "the polar phase's static permittivity normal to the film": {"r²SCAN+rVV10": 6.6, "r²SCAN": 5.9, "methods_agree_on_the_sign": "yes", "note": "In at least one method the other case's polar cell is far from its pure phase."}, "the polar phase's e33, in C/m²": {"r²SCAN+rVV10": -0.9, "r²SCAN": -0.46, "methods_agree_on_the_sign": "yes", "note": "In at least one method the other case's polar cell is far from its pure phase."}, "the polar phase's d33 with its plane clamped, in pm/V": {"r²SCAN+rVV10": -9.86, "r²SCAN": -10.01, "methods_agree_on_the_sign": "yes", "note": "In at least one method the other case's polar cell is far from its pure phase."}, "the tetragonal phase's static permittivity normal to the film, with its fourfold axis at about 55° to the film's normal": {"r²SCAN+rVV10": 72.1, "PBEsol": 324.4, "LDA": 18.5, "methods_agree_on_the_sign": "yes"}, "the monoclinic phase's static permittivity normal to the film, with its long axis (when stress-free) at about 55° to the film's normal, its twofold axis at about 55° to the film's normal and the normal within its acute angle": {"r²SCAN+rVV10": -2.1, "r²SCAN": -1.9, "PBEsol": -3.3, "methods_agree_on_the_sign": "yes", "note": "In at least one method the other case's monoclinic cell is far from its pure phase."}}, "r²SCAN+rVV10_structure_of_the_polar_phase": {"cell_A": [[10.525, 0.136, 0.155], [0.126, 10.031, 0.155], [0.126, 0.136, 10.074]], "fractional_positions": {"Si": "0.9567 0.0408 0.0213; 0.7851 0.4979 0.7337", "Zr": "0.9866 0.9926 0.4983; 0.0132 0.7651 0.7592; 0.0210 0.7652 0.2436; 0.9836 0.4967 0.9920; 0.9954 0.5021 0.4992; 0.0075 0.2420 0.7435; 0.0151 0.2583 0.2546; 0.7581 0.9828 0.7548; 0.7605 0.9966 0.2466; 0.7296 0.7293 0.9757; 0.7391 0.7563 0.4954; 0.7704 0.4899 0.2569; 0.7271 0.2698 0.0007; 0.7423 0.2653 0.5174; 0.5046 0.9987 0.9951; 0.4897 0.9926 0.5041; 0.5097 0.7424 0.7461; 0.5225 0.7562 0.2484; 0.4762 0.4886 0.0046; 0.4843 0.4989 0.4999; 0.5101 0.2544 0.7546; 0.5213 0.2600 0.2643; 0.2625 0.9835 0.7585; 0.2751 0.9896 0.2465; 0.2339 0.7532 0.9931; 0.2342 0.7607 0.5003; 0.2535 0.4849 0.7472; 0.2615 0.4871 0.2508; 0.2288 0.2478 0.9967; 0.2410 0.2507 0.4968", "O": "0.8542 0.8454 0.8676; 0.8854 0.8594 0.6180; 0.8640 0.8580 0.3635; 0.9324 0.9042 0.1112; 0.9136 0.5911 0.8157; 0.8136 0.5923 0.5878; 0.9280 0.5997 0.3318; 0.8246 0.5993 0.0866; 0.8267 0.3786 0.8614; 0.8942 0.3773 0.6330; 0.8708 0.3565 0.3806; 0.8891 0.3585 0.1196; 0.9307 0.0874 0.8645; 0.8402 0.1155 0.6164; 0.9257 0.0977 0.3344; 0.8258 0.1130 0.0858; 0.6079 0.8680 0.8658; 0.6407 0.8916 0.6204; 0.6147 0.8939 0.3685; 0.6675 0.8756 0.1141; 0.6778 0.6112 0.8114; 0.5655 0.6628 0.5639; 0.6825 0.6529 0.3274; 0.5647 0.6509 0.0682; 0.5810 0.3590 0.8989; 0.6596 0.3988 0.6562; 0.6205 0.3926 0.3911; 0.6366 0.3959 0.1366; 0.6672 0.1279 0.8578; 0.5811 0.1551 0.5877; 0.6840 0.1542 0.3476; 0.5823 0.1409 0.1073; 0.3666 0.8488 0.8761; 0.3862 0.8536 0.6259; 0.3694 0.8543 0.3760; 0.4156 0.8706 0.1258; 0.4182 0.5864 0.8252; 0.3177 0.5943 0.5789; 0.4301 0.5908 0.3207; 0.3141 0.5896 0.0801; 0.3455 0.3549 0.8749; 0.3931 0.3573 0.6251; 0.3672 0.3607 0.3792; 0.3872 0.3484 0.1300; 0.4264 0.0885 0.8260; 0.3242 0.0908 0.5813; 0.4285 0.0989 0.3373; 0.3270 0.0914 0.0698; 0.1153 0.8884 0.8806; 0.1349 0.8926 0.6288; 0.1156 0.8948 0.3771; 0.1733 0.8618 0.1434; 0.1613 0.6387 0.8374; 0.0694 0.6574 0.5860; 0.1746 0.6489 0.3380; 0.0636 0.6515 0.0786; 0.0912 0.3766 0.8688; 0.1410 0.3842 0.6200; 0.1146 0.3893 0.3721; 0.1356 0.3846 0.1199; 0.1773 0.1539 0.8193; 0.0730 0.1535 0.5714; 0.1828 0.1566 0.3205; 0.0675 0.1330 0.0787"}}, "notes_on_the_results": {"doubts": ["In every method the polar cell lies 26 to 30% of the way from the pure phase to the tetragonal phase, so its piezoelectric constants can be far from an undistorted one's.", "The polar phase's ions don't respond linearly to fields of ±1 MV/cm in r²SCAN+rVV10, so its linear values may hold only for much smaller ones.", "In r²SCAN the tetragonal cell has distorted with the cell's own period, and only 73% of the Hf and Zr that could have eight bonds keep them. That can halve its permittivity.", "The methods disagree widely on the tetragonal phase's mean static permittivity: from 41.0 to 215.7.", "In every method the monoclinic cell lies 36 to 42% of the way from the pure phase to the tetragonal phase, so its permittivity can be far from an undistorted one's."]}, "run_times": ["one phase's search with PET-MAD, and its r²SCAN+rVV10 relaxations in our DFT code, 6 runs (96 atoms): 314 to 563 s each on 4 vCPUs (AMD EPYC).", "one phase's r²SCAN+rVV10 relaxations in our DFT code as a clamped film, with starts and steps from PET-MAD, 3 runs (96 atoms): 223 to 1,454 s each on 8 vCPUs (Intel Xeon).", "r²SCAN+rVV10 relaxations and responses to fields and strains, for 3 phases, in our DFT code (96 atoms): 3,527 s on 16 vCPUs (Intel Xeon 6975P-C).", "the phases relaxed again in r²SCAN, in our DFT code, with steps from PET-MAD (96 atoms): 697 s on 8 vCPUs (AMD EPYC).", "r²SCAN relaxations and responses to fields and strains, for 3 phases, in our DFT code (96 atoms): 2,368 s on 16 vCPUs (Intel Xeon).", "the phases relaxed again in PBEsol, in our DFT code, with steps from PET-MAD (96 atoms): 408 s on 8 vCPUs (Intel Xeon).", "PBEsol relaxations and responses to fields and strains, for 2 phases, in our DFT code (96 atoms): 910 s on 16 vCPUs (AMD EPYC 9755).", "the phases relaxed again in LDA, in our DFT code, with steps from PET-MAD (96 atoms): 1,633 s on 8 vCPUs (Intel Xeon).", "LDA relaxations and responses to fields and strains, for 1 phase, in our DFT code (96 atoms): 608 s on 16 vCPUs (Intel Xeon).", "HSE06 single points in our DFT code, with a search for lower electronic states (96 atoms): 787 s on 16 vCPUs (AMD EPYC)."]}